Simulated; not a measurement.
{"formula": "BaRh2GaP", "space_group": "I4mm", "property": "orbital make-up of the electronic states", "method": {"name": "r²SCAN, with Löwdin's projections of the states", "program": "our DFT code", "known_error": "In our tests on 61 crystals, our DFT code and VASP agreed within 0.05 eV on a centre and 1 point on a share nine times in ten, but another choice of orbitals often changes a share by 10 to 60% of itself, and typically moves a centre by 0.1 eV, or by 0.3 for an early metal's d and 0.7 for a metal's p."}, "notes": ["Our DFT code projects the states on free atoms' orbitals, made orthogonal by Löwdin's method, and our own script averages over energy, so counts and shares are approximate.", "A shell's centre is the mean energy of the middle 80% of its filled states, over all its element's atoms, and its marks are the means around their 10% and 90% points. Its count includes its share of the bonds, so a formally empty shell has one too.", "Energies are from the Fermi level, and states are counted down to −12 eV, or −17 for Ba 5p, Ga 4s, Ga 4p and P 3p. A shell may have gaps between its marks, so its centre is a mean and needn't be a level. Weight in a distant band can pull a mark far out, and the centre too.", "Densities of states are of both spins, and are converged to about 5%, except beside narrow peaks and in dips. Those at the Fermi level are averaged over about 0.1 eV, so beside a steep edge they take in its tail.", "The rest of the states lies in shells that aren't named, such as most elements' outer s, or in no orbital, as between the atoms. Most metals' empty p shells aren't projected on, so their neighbours' counts and shares take in part of that weight.", "The empty d shell of Ba is projected on for the shares, and not for the counts.", "The d shell of Ba is wide enough to take in part of the neighbours' states, so its weight at the Fermi level can be too high.", "These states are calculated without spin–orbit coupling, which would split Ba 5p."], "values": {"filled_shells": {"Ba 5p": {"electrons_per_atom": 5.9, "centre_eV": -13.89, "lower_mark_eV": -14.3, "upper_mark_eV": -13.1}, "Rh 4d": {"electrons_per_atom": 8.4, "centre_eV": -3.06, "lower_mark_eV": -5.6, "upper_mark_eV": -1.4}, "Ga 4s": {"electrons_per_atom": 1.4, "centre_eV": -6.41, "lower_mark_eV": -7.6, "upper_mark_eV": -1.6}, "Ga 4p": {"electrons_per_atom": 2.3, "centre_eV": -2.68, "lower_mark_eV": -6.4, "upper_mark_eV": -0.8}, "P 3p": {"electrons_per_atom": 3.7, "centre_eV": -4.35, "lower_mark_eV": -5.9, "upper_mark_eV": -1.2}}, "states_at_the_fermi_level_per_eV_per_atom": 0.21, "mean_states_per_eV_per_atom_in_ranges_from_the_fermi_level": {"−1.5 to 0 eV": 0.41, "−0.3 to 0 eV": 0.23, "0 to 0.3 eV": 0.23, "0 to 1.5 eV": 0.6}, "shares_at_the_fermi_level_percent": {"Rh 4d": 37, "P 3p": 19, "Ba 5d": 15, "Ga 4p": 15, "Ga 4s": 4, "the rest": 9}, "states_at_the_fermi_level_per_eV_per_atom_of_its_element": {"Ba 5d": 0.16, "Rh 4d": 0.2, "Ga 4s": 0.048, "Ga 4p": 0.16, "P 3p": 0.21}}, "structure": {"cell": {"a": 4.093, "c": 12.366}, "sites": [["Ba", "2a", 0, 0, 0], ["Rh", "4b", 0, 0.5, 0.2313], ["Ga", "2a", 0, 0, 0.3424], ["P", "2a", 0, 0, 0.6454]], "relaxed_in": "r²SCAN", "starting_structure": "a calculated one from the Open Quantum Materials Database"}, "ground_state": {"method": "r²SCAN", "program": "our DFT code", "energy_above_hull_meV_per_atom": 0, "magnetic_order": "none"}, "notes_on_the_results": {"notes": ["Within 1.5 eV of the Fermi level the density of states, per eV and atom and averaged over about 0.1 eV, is highest (0.95) at +0.95 eV. Within 1.5 eV of the Fermi level it is lowest (0.21) at +0.05 eV."]}, "run_times": {"this_property": ["Our DFT code, r²SCAN single point with density of states, 2 runs (5 atoms, 9×9×9 k-mesh, 17×17×17 k-mesh for the density of states): 17 to 18 s each on 16 vCPUs (AMD EPYC).", "Of these, the runs added for the analysis of the shells (methods run: r²SCAN) used 4.8 vCPU-minutes.", "Of these, the runs added for the analysis of the Fermi level (methods run: r²SCAN) used 4.5 vCPU-minutes.", "A calculation may also rest on runs that weren't added for it."]}}